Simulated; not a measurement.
{"formula": "Mg2Pt3O8", "space_group": "C2/m", "property": "point defect", "of": {"defect": "F on O's site", "site": ["O", "4i", 0.3961, 0, 0.6274]}, "method": {"name": "HSE06 supercell at one k-point, with the atoms held where r²SCAN left them after a search in PBEsol, and corrected for its size, with a higher spin's energy counted from its closed shell's by a second code", "program": "VASP 6.6.1, with our DFT code for the band gap and the permittivities, our DFT code for the energy of a higher spin against its closed shell, and pydefect 0.10.1 for the correction", "known_error": "Twenty donors' levels were 0.13 eV from measured ones on average, but the eight deeper than 0.1 eV were 0.3 off and the worst 1.2. None of those checks against measurement had a state whose energy was counted from its closed shell's by a second code, as one is here."}, "notes": ["The study in r²SCAN has these doubts. A charge more negative than −1 would be unusual for this defect, and isn't counted. Its last electrons may be trapped on the host's atoms beside it. Whether a charge more negative than −1 is stable isn't known, since that turns on an energy that this method can't give. The hybrid ran only on its structures, so a level beside a charge of −2 isn't settled here either.", "In such a compound of Pt, HSE06's gap may be too wide as well as too narrow, and the levels' depths err with it.", "The remaining notes are on the crystal's structure and ground state.", "In our tests on compounds of Rh, Ir, Pd, Pt or Au with oxygen or a halogen, the gap in r²SCAN was typically 30 to 50% narrower than HSE06's, which may itself be too wide."], "caution": "Some of these results are doubtful; see the notes after them.", "structure": {"cell": {"a": 9.634, "b": 6.03, "c": 5.297, "beta": 100.75}, "sites": [["Mg", "4i", 0.2976, 0, 0.9202], ["Pt", "2a", 0, 0, 0], ["Pt", "4h", 0, 0.2516, 0.5], ["O", "4i", 0.1046, 0, 0.3645], ["O", "4i", 0.3961, 0, 0.6274], ["O", "8j", 0.1224, 0.2276, 0.8574]], "relaxed_in": "r²SCAN", "starting_structure": "a calculated one from the Alexandria database"}, "values": {"host_band_gap_eV": 3.04, "stable_charges": [1, 0, -1], "further_charges_may_be_stable": true, "transition_levels": [{"charges": "+1/0", "above_valence_band_eV": 1.43, "below_conduction_band_eV": 1.61}, {"charges": "0/-1", "above_valence_band_eV": 2.28, "below_conduction_band_eV": 0.76}]}, "ground_state": {"method": "r²SCAN", "program": "our DFT code", "energy_above_hull_meV_per_atom": 35, "magnetic_order": "none"}, "notes_on_the_results": {"notes": ["Charges from +1 to −3 were calculated, in a supercell of 78 atoms whose images lie 9.6 Å apart. There, at one mean-value k-point, away from Γ, VASP relaxed 24 defect structures with PBEsol, and then, with r²SCAN, the best at each charge that the defect held. A relaxation stops, often at its first step in the second functional, once it is predicted to gain under 4 meV more in the first or 8 meV in the second, and that gain is counted. One that runs out of steps may have up to 50 meV left. The size correction (after Kumagai and Oba) uses a static permittivity of 7.3 to 10.3 by axis. Of three sites it is on the one that is lowest at a charge of +1, by 0.40 and 0.78 eV in PBEsol. Its other charges were started only there, and on another site its levels may differ.", "VASP then ran HSE06 on five of the defect's structures and on the perfect cell, with the atoms held. Those are the states that were stable in r²SCAN or might become so, and the hybrid hasn't tested any other charge. The valence-band top is the perfect cell's highest level, moved by r²SCAN's step from its k-point to the true top, and the gap of 3.0 eV is HSE06's by our DFT code. These values leave out spin–orbit coupling, which widens the ground state's gap by 0.04 eV.", "As the Fermi level rises through the gap, the defect's charge seems to go from +1 to 0, then −1, then −2. (+1/0) lies 1.43 eV above the valence-band top and 1.61 eV below the conduction-band bottom. (0/−1) lies 2.28 eV above the valence-band top and 0.76 eV below the conduction-band bottom. (−1/−2) isn't settled, and came out 2.82 eV above the valence-band top and 0.22 eV below the conduction-band bottom.", "Counting from the valence-band top, the study from r²SCAN's energies, in the same gap, has (+1/0) at 1.48 eV; (0/−1) at 2.25 eV; (−1/−2) at 2.74 eV. Not all of that study's levels are settled.", "At a charge of +1, it has 1 Mg at 1.99 Å and 2 Pt at 2.12 Å, where O had 1 Mg at 1.96 Å and 2 Pt at 1.99 Å. At a charge of 0, with one unpaired electron and 64% of the atoms' spin on one Pt, it has 1 Mg at 1.90 Å and 1 Pt at 2.06 Å, where O had 1 Mg at 1.96 Å and 2 Pt at 1.99 Å (of which 1 Pt is now 2.45 Å away), and lies 0.4 Å off the site. At a charge of −1, with two unpaired electrons and 65% of the atoms' spin on two Pt, it has 1 Mg at 1.83 Å, where O had 1 Mg at 1.96 Å and 2 Pt at 1.99 Å (of which 2 Pt are now 2.36 Å away), and lies 0.5 Å off the site. At a charge of −2, with one unpaired electron and 60% of the atoms' spin on one Pt, it has 1 Mg at 1.86 Å and 1 Pt at 2.05 Å, where O had 1 Mg at 1.96 Å and 2 Pt at 1.99 Å (of which 1 Pt is now 2.72 Å away), and lies 0.7 Å off the site, and one O atom has moved 0.7 Å away from the defect's site.", "Where a closed shell's last filled and first empty orbitals lay close in energy and were at least partly localised, our DFT code relaxed it in r²SCAN both without spin and as a triplet. For the charge of −1, where they lay 0.95 eV apart, the triplet was then relaxed in VASP too, and there it lies 0.02 eV higher than the closed shell. So the spin at −1 is unsure in r²SCAN. Our DFT code then ran HSE06 on both spins, each held at its own structure in r²SCAN. The higher spin's energy is VASP's for the closed shell plus our DFT code's difference, and its atoms' spins are our DFT code's, by Hirshfeld's partition. In HSE06 the triplet at −1 is 0.08 eV lower than the closed shell, and takes its place. That is too near for HSE06 to settle the spin. No state with opposed spins and no net moment was sought.", "That near the conduction-band bottom, and at so high a charge, (−1/−2) may not lie in the gap at all, given the error of the correction for the cell's size.", "Each charge's spin was chosen at a k-point that splits degenerate levels, and in PBEsol unless another came close there or a triplet was run as above, so a higher one may be the true one. Only the nearest neighbours are listed, so longer bonds may be left out.", "The remaining notes are on the crystal's structure and ground state.", "Another structure of this formula, one built by analogy with a form of Ca₂Pt₃O₈, in space group R-3m, lies 8 meV per atom below the crystal."]}, "run_times": {"this_property": ["Our DFT code, r²SCAN single point (13 atoms, 72 k-points): 11 s on 4 vCPUs (Intel Xeon).", "Our DFT code, HSE06 single point with band energies (13 atoms, 75 k-points, bands at 6 k-points): 98 s on 16 vCPUs (Intel Xeon).", "Our DFT code, r²SCAN single point with band energies (13 atoms, 135 k-points, bands at 4 k-points): 14 s on 4 vCPUs (Intel Xeon).", "Our DFT code, r²SCAN DFPT Γ-point phonons, permittivity and Born charges with their ground state (13 atoms, 5×5×5 k-mesh, further k-points of its own for the field's response): 51 s on 16 vCPUs (AMD EPYC).", "pydefect, finite-size charge corrections, 33 runs: 2 to 5 s each on 4 vCPUs, summing to 78 s.", "Our DFT code, r²SCAN relaxation of a supercell's atoms, to compare its spins, 2 runs (78 atoms, 1 k-point): 3.7 min (3 steps) and 18 min (spin-polarised, 7 steps) on 4 vCPUs (Intel Xeon).", "Our DFT code, HSE06 single point of a supercell, to compare its spins, 2 runs (78 atoms, 1 k-point): 4.1 min and 8.9 min (spin-polarised) on 4 vCPUs (Intel Xeon).", "Its runs, timed or not, include those on the perfect crystal, and the semilocal search for the defect's structures."]}}